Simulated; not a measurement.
{"title": "Infrared bands before and after a step. Dissociative adsorption, on bare β-Ga₂O₃(010): SiMe₃(NMe₂) dissociates at its bond to NMe₂", "sort": "dissociative adsorption", "process": "Steps of this sort occur in an inhibitor's adsorption for area-selective deposition. These molecules and this surface are one of many combinations that were calculated for comparison, and need not be a working process.", "equation": "SiMe₃(NMe₂) → SiMe₃* + NMe₂*", "notation": "A star marks what is bound to the surface. Me is methyl and NMe₂ is dimethylamido.", "surface": "bare β-Ga₂O₃(010)", "molecules": ["SiMe₃(NMe₂), (dimethylamino)trimethylsilane (DMATMS)"], "series": [{"series": "on several surfaces: SiMe₃(NMe₂) dissociates at its bond to NMe₂", "what_changes": "the surface", "here": "bare β-Ga₂O₃(010)"}], "method": {"structures": "The slab was cut from the bulk crystal, with 6 planes, of which the lowest 2 are held. Its back is bare and relaxed. The cell has r²SCAN+rVV10's own lattice constants. A learned potential (or in a few steps a rule) proposed the step's product, and r²SCAN+rVV10 in our DFT code relaxed it and the surface before the step. Lower forms may exist. The periodic cell is 11.59 by 12.21 Å at 104°, with about 10 Å of vacuum along z. For this record each method relaxed all but the 40 held atoms again, in that same cell, by our quasi-Newton optimiser on VASP's forces, to 0.015 eV/Å unless a doubt says otherwise.", "dft": "Plane-wave PAW DFT in VASP 6.6.1, with a cutoff of 520 eV, the Γ point alone, Gaussian smearing of 0.01 eV, a dipole correction, and no spin unless a note says so. A value is r²SCAN+rVV10's unless it names another method.", "vibrations": "Each method's force constants are from central differences of its forces, at ±0.03 Å, or ±0.015 Å for an H on C, N, O, F or another H. Only the atoms whose positions are listed move: the added and the reacting groups, some other groups whose bond to H the step stretches, shortens or turns, and some of the atoms that hold them. The others are held in place, and atoms that a translation of the slab relates share their constants.", "bands": "A band gathers nearby modes with one assignment, and gives their summed intensity and their mean wavenumber, weighted by the intensities of r²SCAN+rVV10's modes. Another method's modes, and those with every moving H replaced by D, are matched by overlap, and left out where that is poor. Modes under 300 cm⁻¹ aren't given, nor the slab's own, nor most that are dark because like groups move out of phase. A band's coupling is the kinetic energy that the held neighbours would have as free masses, as a share of its own. It's stated from 4%, where the band is less sure, and the band is left out from 8%, or from 30% for a ligand's own motion. Some that are given still lie among the slab's own phonons, and would mix with them.", "assignments": "Our code makes the assignments, by each bond's share of the potential energy and the bends' kinetic energies. Shares are rough for bends, and for bonds in a ring or a bridge, so a name with a share under half is unsure too. “On” lists a group's bonded neighbours, and a dash says nothing of a bond's order. Symmetric and antisymmetric compare a bridge's bonds to like atoms, and otherwise the like bonds of the atom that is named first. A skeletal bend changes the directions of the named atom's bonds to heavy atoms. Its share is scaled down above 1100 cm⁻¹, where such motion is mostly recoil. A force constant is the Cartesian one between the bond's two atoms, along the bond, and not a valence one.", "intensities": "An intensity is the usual double-harmonic one, per mole of cells, for only the named directions of the field. The normal one is from the slope of the whole cell's dipole, so it includes the slab's screening, and is that for a field in the vacuum. The in-plane one sums both directions, from PBEsol's Born charges by perturbation theory, with no dipole correction. These are rough on so few k-points, and what their sum misses zero by is taken off the slab's own heavy atoms. ", "anharmonicity": "“With anharmonicity” is an estimate for stretches of H, which takes each bond as a Morse oscillator whose exponent is from DFT's forces at ±0.06 Å, with one exponent for all of a carbon's H. It's rough for hydrogen-bonded groups."}, "known_errors": ["Against 27 measured bands of groups on oxides and nitrides, mostly as powders or films, r²SCAN+rVV10's wavenumbers (with anharmonicity for stretches of H, and otherwise harmonic) are a median 1.5% off, or 27 cm⁻¹, with 11 too high. 25 are within 6%, and the worst is 9% off. Of 24 differences of 20 cm⁻¹ or more between like bands, 19 have the right sign, and their median error is 60%. 2 more measured bands couldn't be matched with a calculated one. 1 hadn't finished, and couldn't turn the verdict. That missed our marks, which were a median of 2.5%, nine in ten within 6%, four signs in five, and differences to 50%.", "Intensities weren't checked on surfaces. In 21 measured bands of 8 small gases, r²SCAN+rVV10's are a median 18% off, and lie between 0.7 and 1.6 times the measured ones, which are themselves unsure by 10 to 20%.", "On 10 structures, letting one more shell of atoms move moved the bands above 1200 cm⁻¹ by a median of under 0.1% (at most 0.9%), and moved or split the lower ones by a median 0.7% (at most 7.4%). The former's intensities of over 10 km/mol changed by a median of under 1% (at most 87%).", "On 10 structures, a cutoff of 800 eV with finer grids (or on a metal a finer k-mesh and semicore shells) moved the bands above 1200 cm⁻¹ by a median 0.4% (at most 0.9%), and moved or split the lower ones by a median 0.2% (at most 2.1%). The former's intensities of over 10 km/mol changed by a median 3% (at most 25%).", "Wavenumbers are unscaled, and are for this one structure at rest, with its periodic images moving in phase. Overtones, Fermi resonances, line widths, temperature, other conformers and sites, and coupling to groups that are held are all left out."], "after_the_step": {"moving_atoms": "Ga₃SiC₅H₁₅NO", "modes_given": "49 of 78", "bands": [{"assignment": "antisymmetric C–H stretch of CH₃ on N", "at": "C134 C136", "modes": 2, "harmonic_per_cm": {"r²SCAN+rVV10": 3138, "rev-vdW-DF2": 3056, "PBEsol": 3032}, "range_per_cm": [3131, 3141], "with_anharmonicity_per_cm": 3008, "harmonic_with_D_per_cm": 2328, "normal_intensity_km_per_mol": {"r²SCAN+rVV10": 4.9, "rev-vdW-DF2": 5.7, "PBEsol": 2.1}, "in_plane_intensity_km_per_mol": {"PBEsol": 80}, "bond_Å": {"r²SCAN+rVV10": 1.089, "rev-vdW-DF2": 1.097, "PBEsol": 1.102}, "force_constant_eV_per_Å2": 31.0}, {"assignment": "antisymmetric C–H stretch of CH₃ on Si", "at": "C122 C126 C130", "modes": 4, "harmonic_per_cm": {"r²SCAN+rVV10": 3080, "rev-vdW-DF2": 2999, "PBEsol": 3024}, "range_per_cm": [3075, 3088], "by_field_per_cm": {"normal": 3083, "in_plane": 3078}, "with_anharmonicity_per_cm": 2951, "harmonic_with_D_per_cm": 2277, "normal_intensity_km_per_mol": {"r²SCAN+rVV10": 21, "rev-vdW-DF2": 13, "PBEsol": 14}, "in_plane_intensity_km_per_mol": {"PBEsol": 57}, "bond_Å": {"r²SCAN+rVV10": 1.095, "rev-vdW-DF2": 1.104, "PBEsol": 1.104}, "force_constant_eV_per_Å2": 29.8}, {"assignment": "antisymmetric C–H stretch of CH₃ on N", "at": "C134 C136", "mixed_with": "C–H stretch of CH₃ on Si (19%)", "modes": 2, "harmonic_per_cm": {"r²SCAN+rVV10": 3064, "rev-vdW-DF2": 2987, "PBEsol": 2994}, "range_per_cm": [3053, 3069], "with_anharmonicity_per_cm": 2934, "harmonic_with_D_per_cm": 2268, "normal_intensity_km_per_mol": {"r²SCAN+rVV10": 10, "rev-vdW-DF2": 18, "PBEsol": 6.4}, "in_plane_intensity_km_per_mol": {"PBEsol": 64}, "bond_Å": {"r²SCAN+rVV10": 1.094, "rev-vdW-DF2": 1.102, "PBEsol": 1.105}, "force_constant_eV_per_Å2": 29.2}, {"assignment": "C–H stretch of CH₃ on Si", "at": "C122", "share_percent": 62, "mixed_with": "antisymmetric C–H stretch of CH₃ on N (37%)", "modes": 1, "harmonic_per_cm": {"r²SCAN+rVV10": 3053, "rev-vdW-DF2": 2970, "PBEsol": 2982}, "with_anharmonicity_per_cm": 2922, "harmonic_with_D_per_cm": 2251, "normal_intensity_km_per_mol": {"r²SCAN+rVV10": 0.5, "rev-vdW-DF2": 0.0, "PBEsol": 1.1}, "in_plane_intensity_km_per_mol": {"PBEsol": 22}, "bond_Å": {"r²SCAN+rVV10": 1.097, "rev-vdW-DF2": 1.105, "PBEsol": 1.107}, "force_constant_eV_per_Å2": 29.5}, {"assignment": "symmetric C–H stretch of CH₃ on N", "at": "C134 C136", "modes": 2, "harmonic_per_cm": {"r²SCAN+rVV10": 2994, "rev-vdW-DF2": 2920, "PBEsol": 2921}, "with_anharmonicity_per_cm": 2864, "harmonic_with_D_per_cm": 2151, "normal_intensity_km_per_mol": {"r²SCAN+rVV10": 50, "rev-vdW-DF2": 45, "PBEsol": 55}, "in_plane_intensity_km_per_mol": {"PBEsol": 6.0}, "bond_Å": {"r²SCAN+rVV10": 1.095, "rev-vdW-DF2": 1.104, "PBEsol": 1.106}, "force_constant_eV_per_Å2": 29.1}, {"assignment": "symmetric C–H stretch of CH₃ on Si", "at": "C122 C126 C130", "modes": 3, "harmonic_per_cm": {"r²SCAN+rVV10": 2969, "rev-vdW-DF2": 2897, "PBEsol": 2882}, "range_per_cm": [2964, 3017], "with_anharmonicity_per_cm": 2839, "harmonic_with_D_per_cm": 2140, "normal_intensity_km_per_mol": {"r²SCAN+rVV10": 2.2, "rev-vdW-DF2": 1.7, "PBEsol": 2.7}, "in_plane_intensity_km_per_mol": {"PBEsol": 97}, "bond_Å": {"r²SCAN+rVV10": 1.096, "rev-vdW-DF2": 1.105, "PBEsol": 1.106}, "force_constant_eV_per_Å2": 29.5}, {"assignment": "antisymmetric deformation of CH₃ on N", "at": "C134 C136", "modes": 4, "harmonic_per_cm": {"r²SCAN+rVV10": 1498, "rev-vdW-DF2": 1453, "PBEsol": 1430}, "range_per_cm": [1484, 1507], "by_field_per_cm": {"normal": 1503, "in_plane": 1497}, "harmonic_with_D_per_cm": 1079, "normal_intensity_km_per_mol": {"r²SCAN+rVV10": 7.5, "rev-vdW-DF2": 6.9, "PBEsol": 8.3}, "in_plane_intensity_km_per_mol": {"PBEsol": 50}}, {"assignment": "umbrella of CH₃ on N", "at": "C134 C136", "share_percent": 68, "mixed_with": "antisymmetric deformation of CH₃ on Si (21%)", "modes": 2, "harmonic_per_cm": {"r²SCAN+rVV10": 1459, "rev-vdW-DF2": 1417, "PBEsol": 1394}, "range_per_cm": [1445, 1463], "normal_intensity_km_per_mol": {"r²SCAN+rVV10": 0.2, "rev-vdW-DF2": 0.2, "PBEsol": 1.8}, "in_plane_intensity_km_per_mol": {"PBEsol": 6.1}}, {"assignment": "antisymmetric deformation of CH₃ on Si", "at": "C122 C126 C130", "modes": 6, "harmonic_per_cm": {"r²SCAN+rVV10": 1454, "rev-vdW-DF2": 1414, "PBEsol": 1386}, "range_per_cm": [1423, 1471], "harmonic_with_D_per_cm": 1049, "normal_intensity_km_per_mol": {"r²SCAN+rVV10": 7.8, "rev-vdW-DF2": 7.0, "PBEsol": 7.3}, "in_plane_intensity_km_per_mol": {"PBEsol": 26}}, {"assignment": "umbrella of CH₃ on Si", "at": "C122 C126 C130", "modes": 3, "harmonic_per_cm": {"r²SCAN+rVV10": 1264, "rev-vdW-DF2": 1235, "PBEsol": 1205}, "range_per_cm": [1257, 1276], "by_field_per_cm": {"normal": 1270, "in_plane": 1263}, "harmonic_with_D_per_cm": 1004, "normal_intensity_km_per_mol": {"r²SCAN+rVV10": 15, "rev-vdW-DF2": 13, "PBEsol": 16}, "in_plane_intensity_km_per_mol": {"PBEsol": 93}}, {"assignment": "rock of CH₃ on N", "at": "C134 C136", "share_percent": 68, "modes": 1, "harmonic_per_cm": {"r²SCAN+rVV10": 1244, "rev-vdW-DF2": 1205, "PBEsol": 1194}, "harmonic_with_D_per_cm": 1051, "normal_intensity_km_per_mol": {"r²SCAN+rVV10": 0.9, "rev-vdW-DF2": 0.6, "PBEsol": 0.8}, "in_plane_intensity_km_per_mol": {"PBEsol": 2.4}}, {"assignment": "rock of CH₃ on N", "at": "C134 C136", "modes": 1, "harmonic_per_cm": {"r²SCAN+rVV10": 1190, "rev-vdW-DF2": 1153, "PBEsol": 1142}, "harmonic_with_D_per_cm": 968, "normal_intensity_km_per_mol": {"r²SCAN+rVV10": 0.1, "rev-vdW-DF2": 0.1, "PBEsol": 0.0}, "in_plane_intensity_km_per_mol": {"PBEsol": 4.5}}, {"assignment": "rock of CH₃ on N", "at": "C134 C136", "share_percent": 70, "modes": 2, "harmonic_per_cm": {"r²SCAN+rVV10": 1133, "rev-vdW-DF2": 1101, "PBEsol": 1102}, "range_per_cm": [1129, 1134], "normal_intensity_km_per_mol": {"r²SCAN+rVV10": 0.1, "rev-vdW-DF2": 0.1, "PBEsol": 0.1}, "in_plane_intensity_km_per_mol": {"PBEsol": 34}}, {"assignment": "antisymmetric N–C stretch of CH₃ on N", "at": "C134 C136", "share_percent": 75, "mixed_with": "skeletal bend at Ga on N and three O (16%)", "modes": 1, "harmonic_per_cm": {"r²SCAN+rVV10": 1032, "rev-vdW-DF2": 1005, "PBEsol": 1024}, "normal_intensity_km_per_mol": {"r²SCAN+rVV10": 0.1, "rev-vdW-DF2": 0.1, "PBEsol": 0.0}, "in_plane_intensity_km_per_mol": {"PBEsol": 25}, "bond_Å": {"r²SCAN+rVV10": 1.489, "rev-vdW-DF2": 1.494, "PBEsol": 1.482}, "force_constant_eV_per_Å2": 16.5}, {"assignment": "symmetric N–C stretch of CH₃ on N", "at": "C134 C136", "modes": 1, "harmonic_per_cm": {"r²SCAN+rVV10": 908, "rev-vdW-DF2": 882, "PBEsol": 911}, "harmonic_with_D_per_cm": 816, "normal_intensity_km_per_mol": {"r²SCAN+rVV10": 37, "rev-vdW-DF2": 33, "PBEsol": 27}, "in_plane_intensity_km_per_mol": {"PBEsol": 0.4}, "bond_Å": {"r²SCAN+rVV10": 1.489, "rev-vdW-DF2": 1.494, "PBEsol": 1.483}, "force_constant_eV_per_Å2": 16.5}, {"assignment": "rock of CH₃ on Si", "at": "C122 C126 C130", "share_percent": 70, "modes": 3, "harmonic_per_cm": {"r²SCAN+rVV10": 850, "rev-vdW-DF2": 830, "PBEsol": 819}, "range_per_cm": [840, 858], "harmonic_with_D_per_cm": 747, "normal_intensity_km_per_mol": {"r²SCAN+rVV10": 78, "rev-vdW-DF2": 62, "PBEsol": 82}, "in_plane_intensity_km_per_mol": {"PBEsol": 470}}, {"assignment": "Si–O stretch of O on two Ga and Si", "at": "O111", "share_percent": 57, "modes": 1, "harmonic_per_cm": {"r²SCAN+rVV10": 783, "rev-vdW-DF2": 750, "PBEsol": 752}, "normal_intensity_km_per_mol": {"r²SCAN+rVV10": 23, "rev-vdW-DF2": 28, "PBEsol": 19}, "in_plane_intensity_km_per_mol": {"PBEsol": 71}, "bond_Å": {"r²SCAN+rVV10": 1.694, "rev-vdW-DF2": 1.714, "PBEsol": 1.709}, "force_constant_eV_per_Å2": 17.4}, {"assignment": "rock of CH₃ on Si", "at": "C122 C126 C130", "share_percent": 57, "mixed_with": "antisymmetric Si–C stretch of CH₃ on Si (29%)", "modes": 2, "harmonic_per_cm": {"r²SCAN+rVV10": 751, "rev-vdW-DF2": 736, "PBEsol": 728}, "harmonic_with_D_per_cm": 619, "normal_intensity_km_per_mol": {"r²SCAN+rVV10": 3.8, "rev-vdW-DF2": 10, "PBEsol": 4.0}, "in_plane_intensity_km_per_mol": {"PBEsol": 65}}, {"assignment": "antisymmetric Si–C stretch of CH₃ on Si", "at": "C122 C126", "share_percent": 59, "mixed_with": "rock of CH₃ on Si (38%)", "modes": 1, "harmonic_per_cm": {"r²SCAN+rVV10": 681, "rev-vdW-DF2": 661, "PBEsol": 656}, "harmonic_with_D_per_cm": 569, "normal_intensity_km_per_mol": {"r²SCAN+rVV10": 0.8, "rev-vdW-DF2": 0.1, "PBEsol": 0.0}, "in_plane_intensity_km_per_mol": {"PBEsol": 1.5}, "bond_Å": {"r²SCAN+rVV10": 1.867, "rev-vdW-DF2": 1.878, "PBEsol": 1.872}, "force_constant_eV_per_Å2": 14.7}, {"assignment": "rock of CH₃ on Si", "at": "C122 C126 C130", "share_percent": 76, "mixed_with": "antisymmetric Si–C stretch of CH₃ on Si (21%)", "modes": 2, "harmonic_per_cm": {"r²SCAN+rVV10": 677, "rev-vdW-DF2": 669, "PBEsol": 650}, "range_per_cm": [672, 691], "harmonic_with_D_per_cm": 522, "normal_intensity_km_per_mol": {"r²SCAN+rVV10": 1.1, "rev-vdW-DF2": 2.4, "PBEsol": 1.1}, "in_plane_intensity_km_per_mol": {"PBEsol": 2.5}}, {"assignment": "symmetric Si–C stretch of CH₃ on Si", "at": "C122 C126 C130", "modes": 1, "harmonic_per_cm": {"r²SCAN+rVV10": 625, "rev-vdW-DF2": 606, "PBEsol": 614}, "harmonic_with_D_per_cm": 556, "normal_intensity_km_per_mol": {"r²SCAN+rVV10": 0.9, "rev-vdW-DF2": 1.1, "PBEsol": 1.2}, "in_plane_intensity_km_per_mol": {"PBEsol": 17}, "bond_Å": {"r²SCAN+rVV10": 1.867, "rev-vdW-DF2": 1.878, "PBEsol": 1.871}, "force_constant_eV_per_Å2": 14.8}, {"assignment": "skeletal bend at N on two C and two Ga", "at": "N135", "share_percent": 31, "mixed_with": "Ga–N stretch of N on two C and two Ga (26%); skeletal bend at Ga on N and three O (22%)", "modes": 1, "harmonic_per_cm": {"r²SCAN+rVV10": 525, "rev-vdW-DF2": 506, "PBEsol": 503}, "harmonic_with_D_per_cm": 475, "normal_intensity_km_per_mol": {"r²SCAN+rVV10": 15, "rev-vdW-DF2": 15, "PBEsol": 14}, "in_plane_intensity_km_per_mol": {"PBEsol": 29}}, {"assignment": "antisymmetric Ga–N stretch of N on two C and two Ga", "at": "N135", "share_percent": 24, "mixed_with": "skeletal bend at N on two C and two Ga (19%); skeletal bend at Ga on N and three O (17%)", "modes": 1, "harmonic_per_cm": {"r²SCAN+rVV10": 502, "rev-vdW-DF2": 485, "PBEsol": 486}, "harmonic_with_D_per_cm": 467, "normal_intensity_km_per_mol": {"r²SCAN+rVV10": 3.4, "rev-vdW-DF2": 2.4, "PBEsol": 3.2}, "in_plane_intensity_km_per_mol": {"PBEsol": 310}, "bond_Å": {"r²SCAN+rVV10": 2.021, "rev-vdW-DF2": 2.036, "PBEsol": 2.019}, "force_constant_eV_per_Å2": 5.9}, {"assignment": "skeletal bend at Si on three C and O", "at": "Si121", "share_percent": 23, "mixed_with": "antisymmetric Ga–O stretch of O on two Ga and Si (19%); skeletal bend at N on two C and two Ga (16%)", "modes": 1, "harmonic_per_cm": {"r²SCAN+rVV10": 491, "rev-vdW-DF2": 474, "PBEsol": 473}, "harmonic_with_D_per_cm": 434, "normal_intensity_km_per_mol": {"r²SCAN+rVV10": 0.0, "rev-vdW-DF2": 0.2, "PBEsol": 0.0}, "in_plane_intensity_km_per_mol": {"PBEsol": 130}}, {"assignment": "torsion of CH₃ on Si", "at": "C122", "share_percent": 42, "mixed_with": "rock of CH₃ on Si (18%)", "coupling_percent": 14, "modes": 1, "harmonic_per_cm": {"r²SCAN+rVV10": 320, "rev-vdW-DF2": 307, "PBEsol": 301}, "harmonic_with_D_per_cm": 258, "normal_intensity_km_per_mol": {"r²SCAN+rVV10": 0.7, "rev-vdW-DF2": 2.0, "PBEsol": 0.3}, "in_plane_intensity_km_per_mol": {"PBEsol": 9.6}, "lower_modes": "Most of the intensity with this assignment is in modes under 300 cm⁻¹, which aren't given, if all three directions of the field are summed."}], "strongest_left_out_for_their_coupling": ["skeletal bend at Ga on N and three O", "torsion of CH₃ on N"], "agreement": "rev-vdW-DF2's wavenumbers lie a mean 2.8% below r²SCAN+rVV10's, and it agrees on the order of 56 of 56 pairs of bands 20 to 200 cm⁻¹ apart. PBEsol's wavenumbers lie a mean 3.3% below r²SCAN+rVV10's, and it agrees on the order of 56 of 56 pairs of bands 20 to 200 cm⁻¹ apart.", "positions_Å": "Ga85 1.62 10.03 11.10; Ga102 6.97 12.93 12.53; Ga104 4.66 10.87 12.64; O111 2.89 10.11 12.79; Si121 2.33 9.78 14.36; C122 1.41 8.17 14.59; H123 0.32 8.26 14.57; H124 1.74 7.36 13.92; H125 1.65 7.79 15.59; C126 3.84 9.55 15.42; H127 3.51 9.29 16.43; H128 4.45 10.44 15.52; H129 4.48 8.73 15.07; C130 1.40 11.28 14.95; H131 2.05 12.17 14.91; H132 1.08 11.18 15.99; H133 0.51 11.49 14.36; C134 5.16 12.90 14.78; N135 5.85 11.93 13.89; C136 6.81 11.15 14.72; H137 4.37 13.43 14.24; H138 5.88 13.63 15.16; H139 4.74 12.38 15.65; H140 7.34 10.42 14.10; H141 6.31 10.64 15.55; H142 7.54 11.85 15.14"}, "difference_spectrum": {"about": "r²SCAN+rVV10's harmonic spectrum of the moving groups alone, after the step less before, for a field along the normal, with Gaussian lines 20 cm⁻¹ wide at half height. These are its largest peaks above 970 cm⁻¹ that come from the bands given, each as the km/mol of one line of the same height. A band that only shifts makes a loss beside a gain, though one of the two can be too low or too weak to be listed. Gases aren't included. Nor are any groups that were held, whose intensities can change by as much or more, as an adsorbate screens or turns them.", "peaks": [{"per_cm": 3137, "gain": 4.1, "mostly": "antisymmetric C–H stretch of CH₃ on N"}, {"per_cm": 3078, "gain": 19, "mostly": "antisymmetric C–H stretch of CH₃ on Si"}, {"per_cm": 2994, "gain": 51, "mostly": "symmetric C–H stretch of CH₃ on N"}, {"per_cm": 1504, "gain": 6.4, "mostly": "antisymmetric deformation of CH₃ on N"}, {"per_cm": 1467, "gain": 4.8, "mostly": "antisymmetric deformation of CH₃ on Si"}, {"per_cm": 1442, "gain": 2.1, "mostly": "antisymmetric deformation of CH₃ on Si"}, {"per_cm": 1272, "gain": 12, "mostly": "umbrella of CH₃ on Si"}]}, "notes": ["No bands were calculated before the step, where the reacting site has only bare atoms."], "run_times": ["r²SCAN+rVV10 relaxation in VASP, after a rough warm-up in PBEsol (142 atoms): 2,628 s on 32 vCPUs (AMD EPYC).", "r²SCAN+rVV10 force constants and dipole derivatives by finite differences in VASP, after a rough warm-up in PBEsol, 8 runs (142 atoms): 1,717 to 9,516 s each on 32 vCPUs (AMD EPYC).", "rev-vdW-DF2 relaxation in VASP, after a rough warm-up in PBEsol (142 atoms): 1,687 s on 32 vCPUs (Intel Xeon).", "rev-vdW-DF2 force constants and dipole derivatives by finite differences in VASP, after a rough warm-up in PBEsol, 4 runs (142 atoms): 4,111 to 7,880 s each on 32 vCPUs (AMD EPYC).", "PBEsol relaxation in VASP, after a rough warm-up in PBEsol (142 atoms): 1,260 s on 16 vCPUs (AMD EPYC).", "PBEsol force constants and dipole derivatives by finite differences in VASP, after a rough warm-up in PBEsol, 4 runs (142 atoms): 4,303 to 19,364 s each on 16 vCPUs (AMD EPYC, Intel Xeon).", "PBEsol Born charges by perturbation theory in VASP, after a rough warm-up in PBEsol (142 atoms): 8,036 s on 16 vCPUs (AMD EPYC)."]}